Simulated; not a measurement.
{"formula": "Na3LiNiSeO6", "space_group": "C2", "property": "electric field gradients and quadrupole couplings", "method": {"name": "r²SCAN+U (U = 2.4 eV on Ni)", "program": "our DFT code", "known_error": "In our tests on 74 crystals, none a known magnet or with a U, 83 quadrupole couplings lay typically 10% from the measured ones, but small ones can be far off, and in four salts with nearly degenerate d orbitals Fe's Mössbauer splittings were mostly 1.6 to 3 times too large."}, "notes": ["The gradients are for atoms at rest. Vzz is the tensor's principal value of largest size. A coupling is the size of eQVzz/h, for the isotope's tabulated quadrupole moment Q (Stone, IAEA, INDC(NDS)-0833, 2021). A site's number counts its element's sites in the structure's order.", "The gradient at Ni is less sure than the known error says. In our repeats of gradients over 0.3 × 10²¹ V/m² that passed our other checks, our DFT code's and VASP's sizes differed by over a quarter at 17 of 48 sites of Ni and 12 of 44 of Ir, against 4% of all others.", "The gradients are those of the magnetic state, whose order, uneven filling of the orbitals or slight distortion can give a site a gradient or an asymmetry that the structure's symmetry forbids. Where it makes a site's atoms differ, the largest is given. An NQR line leaves out the hyperfine field of that order, which would split it.", "The remaining notes are on the crystal's structure and ground state.", "In our tests on oxides of divalent Mn or Ni, the gap in r²SCAN with a U was mostly too narrow, by up to 1.8 eV.", "r²SCAN+U can choose the wrong magnetic order, or give one to a crystal that really has none."], "caution": "The crystal's structure or ground state is in some doubt; see the notes after the results.", "values": {"sites": {"Na1": {"Vzz_1e21_V_per_m2": -2.58, "asymmetry": 0.6, "Vzz_axis": "at 36° to its shortest bond (to O)", "isotope": "23Na", "quadrupole_coupling_size_MHz": 6.49, "highest_NQR_line_MHz": 3.44}, "Na2": {"Vzz_1e21_V_per_m2": -1.72, "asymmetry": 0.11, "Vzz_axis": "along c", "isotope": "23Na", "quadrupole_coupling_size_MHz": 4.33, "highest_NQR_line_MHz": 2.17}, "Na3": {"Vzz_1e21_V_per_m2": -2.02, "asymmetry": 0.05, "Vzz_axis": "at 23° to its shortest bond (to O)", "isotope": "23Na", "quadrupole_coupling_size_MHz": 5.08, "highest_NQR_line_MHz": 2.54}, "Li": {"Vzz_1e21_V_per_m2": 0.099, "asymmetry": 0.01, "isotope": "7Li", "quadrupole_coupling_size_MHz": 0.096, "highest_NQR_line_MHz": 0.048}, "Ni": {"Vzz_1e21_V_per_m2": 0.67, "asymmetry": 0.35, "isotope": "61Ni", "quadrupole_coupling_size_MHz": 2.62, "highest_NQR_line_MHz": 1.33}, "Se": {"Vzz_1e21_V_per_m2": -1.47, "asymmetry": 0.37}, "O1": {"Vzz_1e21_V_per_m2": 14.7, "asymmetry": 0.32, "isotope": "17O", "quadrupole_coupling_size_MHz": 9.09, "highest_NQR_line_MHz": 2.67}, "O2": {"Vzz_1e21_V_per_m2": 14.7, "asymmetry": 0.31, "isotope": "17O", "quadrupole_coupling_size_MHz": 9.1, "highest_NQR_line_MHz": 2.68}, "O3": {"Vzz_1e21_V_per_m2": 15.2, "asymmetry": 0.31, "isotope": "17O", "quadrupole_coupling_size_MHz": 9.41, "highest_NQR_line_MHz": 2.77}}}, "structure": {"cell": {"a": 5.17, "b": 8.932, "c": 5.507, "beta": 108.54}, "sites": [["Na", "2a", 0, 0, 0], ["Na", "2a", 0, 0.3201, 0], ["Na", "2a", 0, 0.6704, 0], ["Li", "2b", 0, 0.163, 0.5], ["Ni", "2b", 0, 0.8307, 0.5], ["Se", "2b", 0, 0.4966, 0.5], ["O", "4c", 0.2086, 0.6457, 0.6976], ["O", "4c", 0.2181, 0.3512, 0.6983], ["O", "4c", 0.2255, 0.4936, 0.3041]], "relaxed_in": "r²SCAN+U (U = 2.4 eV on Ni)", "starting_structure": "a calculated one from the Open Quantum Materials Database"}, "ground_state": {"method": "r²SCAN+U", "program": "our DFT code", "energy_above_hull_meV_per_atom": 19, "magnetic_order": "ferromagnetic", "kind_of_order_is_decided_in_this_method": false}, "notes_on_the_results": {"notes": ["The remaining notes are on the crystal's structure and ground state.", "The magnetic order is undecided, since the lowest states are too close to rank with confidence.", "The gap depends on the order: in r²SCAN+U and on the same k-points, another state, with opposed spins and no net moment, has a gap that is 0.05 eV wider."]}, "run_times": {"this_property": ["Our DFT code, r²SCAN+U single point with electric field gradients (12 atoms, 360 k-points, spin-polarised): 61 s on 16 vCPUs (Intel Xeon)."]}}